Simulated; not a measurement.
{"material": "amorphous Si₁O₀.₈N₀.₈ on monolayer WSe₂", "family": "amorphous insulators on monolayer channels", "design": {"channel": "WSe2", "host": "Si", "guest": null, "share": 0.2, "nitrogen": 0.5}, "what": "one periodic stack of amorphous Si₁O₀.₈N₀.₈ and monolayer WSe₂, with two interfaces", "formula": "W12H8N48O48Se24Si58", "method": "A stack is periodic, with one perfect trigonal prismatic sheet of 12 formula units between the two faces of a film of the insulator. The film was melted and quenched alone by the learned potential PET-MAD, with every mass set to 25 u, and four hydrogens on each face, which extra anions balance (two H₂O in an oxide). Restraints kept it within 21 Å, the anions apart, and each hydrogen on an anion near its face. That potential, with D3's dispersion, laid the sheet on the film and set the stack's height. Then r²SCAN+rVV10 relaxed its atoms for up to about eight steps at Γ, and r²SCAN at one other k-point lined up the sheet and the film's middle by the potentials at their atoms. The insulator's edges are medians over 5 cells of the glass alone, which PET-MAD quenched and r²SCAN relaxed. They are from PBE0 with 1/ε∞ of exact exchange, in one snapshot of PET-MAD's zero-point and 300 K vibrations. The sheet is cut from the 2H crystal, as r²SCAN+rVV10 relaxes that. Its edges are the free sheet's in HSE06, each moved as spin–orbit coupling moves r²SCAN's. The code is our DFT code, but for the crystal, the spin–orbit shifts and the glass's ε∞, which are VASP's.", "check_against_measurements": {"summary": "This method failed its check, against 20 barriers for holes by photoemission on MoS₂ and WS₂ of one or more layers. A change of insulator was 1.31 eV off (root mean square), where 0.5 was allowed and predicting no change gives 1.28. The values were 1.0 eV off, and the worst, one each of TiO₂ and ZnO, 2.5 eV. Three changes of channel on silica were 0.95 eV off, against 0.57. Six conduction edges by internal photoemission were from 0.4 eV too low to 1.4 eV too high. These figures are from before hydrogen was tethered to the anions in the melt. The channel's gap, which the barrier for electrons subtracts, is unchecked, as are the density, the permittivity and the bonds.", "properties": {}}, "caveats": ["The barriers rest on the dipoles of the film's faces, which the potential and the assumed amount of hydrogen set, and the standard errors leave that out. The potential feels no long-range field, and nothing keeps a film unpolarised. So a stack's barriers are for the film's middle, between faces whose own can differ by 2 eV. An insulator that is grown on a sheet may meet it quite differently, and its screening of the sheet's gap isn't included.", "A stack has a gap if r²SCAN gives it over 0.3 eV at its one k-point. The others are averaged in, and the mean is unsound if they are the majority.", "By our own rule, a cell is partly crystallised if its cations' strongest Bragg peak is over half a perfect crystal's. Glassy ones have 0.15 to 0.4 of it, and some lie between.", "The hybrid's gaps of these glasses can miss those of real films by about 2 eV either way. Silica's is 9.9 eV against a measured 8.9 (Afanas'ev and Stesmans, 2000).", "The quick quench leaves defects in some films, such as molecules of water, or silicon with under four anions."], "against_photoemission": "This very pair wasn't compared. In the check's SiO₂ on multilayer WSe₂, the insulator's conduction edge over the channel's valence edge is 0.41 eV below one group's measured value. Nitrogen moves the valence edge, and this design may miss by another amount.", "this_stack": {"electron_barrier_ev": 1.498, "hole_barrier_ev": 3.166, "r2scan_gap_at_one_k_point_ev": 0.044}, "mean_of_all_stacks": {"electron_barrier_ev": 1.85, "hole_barrier_ev": 2.815, "percent_with_a_gap": 50.0}, "partly_crystallised": false, "strongest_bragg_peak_of_the_cations": 0.195, "closest_pair_across_without_hydrogen": {"atoms": "Se–O", "angstrom": 2.78}, "hydrogens_on_no_anion": 0, "oxygens_with_two_or_more_hydrogens": 0, "silicons_with_under_four_anions": 4, "quench_ps": 13.8, "structure_from_learned_potential": {"lattice_angstrom": [[11.424, 0.0, 0.0], [-5.712, 9.894, 0.0], [0.0, 0.0, 27.662]], "sites_fractional": [["W", 0.1464, 0.6461, 0.0612], ["Se", 0.8131, 0.3137, 0.0005], ["Se", 0.814, 0.3146, 0.1215], ["W", 0.3134, 0.9803, 0.0612], ["Se", 0.979, 0.6466, 0.0015], ["Se", 0.9792, 0.6469, 0.121], ["W", 0.1475, 0.1472, 0.0607], ["Se", 0.8134, 0.8144, 0.0007], ["Se", 0.8126, 0.8135, 0.1211], ["W", 0.3156, 0.4812, 0.0601], ["Se", 0.9807, 0.1475, 0.0007], ["Se", 0.9816, 0.1488, 0.1211], ["W", 0.4807, 0.8129, 0.0613], ["Se", 0.1468, 0.4806, 0.0005], ["Se", 0.1479, 0.4788, 0.1198], ["W", 0.4808, 0.3139, 0.0607], ["Se", 0.1471, 0.9796, 0.0008], ["Se", 0.1468, 0.9808, 0.1211], ["W", 0.6465, 0.647, 0.0608], ["Se", 0.3145, 0.3135, 0.0004], ["Se", 0.3141, 0.3144, 0.1206], ["W", 0.8147, 0.9813, 0.0613], ["Se", 0.4816, 0.6485, 0.0003], ["Se", 0.48, 0.6464, 0.1212], ["W", 0.6473, 0.1482, 0.0612], ["Se", 0.3134, 0.8123, 0.0019], ["Se", 0.3136, 0.8132, 0.1213], ["W", 0.8124, 0.4792, 0.0612], ["Se", 0.4804, 0.1463, 0.0007], ["Se", 0.4805, 0.1476, 0.1211], ["W", 0.9797, 0.8144, 0.0611], ["Se", 0.6476, 0.4806, 0.0006], ["Se", 0.6466, 0.4806, 0.1211], ["W", 0.9793, 0.3137, 0.0608], ["Se", 0.6479, 0.9814, 0.0019], ["Se", 0.6472, 0.9812, 0.1211], ["Si", 0.0159, 0.5441, 0.8521], ["O", 0.2293, 0.8153, 0.5476], ["N", 0.6394, 0.3371, 0.7717], ["Si", 0.927, 0.2176, 0.382], ["O", 0.3114, 0.6409, 0.9007], ["N", 0.9199, 0.8829, 0.2451], ["Si", 0.0755, 0.2023, 0.7731], ["N", 0.1071, 0.5844, 0.2262], ["N", 0.8995, 0.7472, 0.5099], ["N", 0.1789, 0.9916, 0.502], ["Si", 0.2026, 0.6706, 0.2772], ["N", 0.348, 0.6748, 0.2757], ["O", 0.5677, 0.4662, 0.5982], ["Si", 0.7906, 0.9583, 0.4452], ["Si", 0.8012, 0.1752, 0.2782], ["O", 0.3697, 0.408, 0.4238], ["Si", 0.0566, 0.0999, 0.4377], ["N", 0.1434, 0.4992, 0.825], ["Si", 0.1614, 0.4949, 0.7638], ["O", 0.8481, 0.5172, 0.8519], ["O", 0.2756, 0.0226, 0.6802], ["Si", 0.9626, 0.8123, 0.3928], ["N", 0.6865, 0.6085, 0.7976], ["N", 0.5386, 0.0901, 0.6909], ["N", 0.055, 0.8796, 0.34], ["Si", 0.3998, 0.8038, 0.8798], ["N", 0.4389, 0.2384, 0.4763], ["O", 0.7508, 0.3542, 0.4219], ["O", 0.9646, 0.409, 0.8887], ["O", 0.9705, 0.3747, 0.3724], ["Si", 0.5862, 0.9666, 0.693], ["Si", 0.2791, 0.1992, 0.2963], ["Si", 0.9246, 0.0688, 0.5367], ["N", 0.1011, 0.692, 0.8864], ["O", 0.4804, 0.8095, 0.6767], ["O", 0.0807, 0.9547, 0.7502], ["Si", 0.6409, 0.0471, 0.3391], ["N", 0.8061, 0.0557, 0.2418], ["N", 0.9204, 0.1805, 0.577], ["O", 0.2473, 0.3661, 0.8836], ["O", 0.3521, 0.9139, 0.9002], ["N", 0.0561, 0.6679, 0.8022], ["N", 0.5164, 0.2961, 0.6729], ["Si", 0.6807, 0.6746, 0.7434], ["O", 0.9422, 0.6977, 0.7209], ["Si", 0.7047, 0.1908, 0.4323], ["Si", 0.468, 0.4768, 0.3681], ["Si", 0.5019, 0.2462, 0.8045], ["Si", 0.4977, 0.7344, 0.2975], ["O", 0.6639, 0.8283, 0.4216], ["N", 0.4221, 0.8083, 0.8202], ["O", 0.351, 0.2756, 0.2467], ["N", 0.3654, 0.146, 0.7617], ["Si", 0.4951, 0.13, 0.4975], ["Si", 0.0557, 0.9996, 0.6169], ["N", 0.8077, 0.8353, 0.7256], ["O", 0.1918, 0.0048, 0.596], ["O", 0.2782, 0.6368, 0.5993], ["O", 0.6526, 0.9625, 0.7453], ["Si", 0.2053, 0.0466, 0.7865], ["N", 0.5633, 0.876, 0.3357], ["N", 0.925, 0.7803, 0.8529], ["O", 0.429, 0.8037, 0.4187], ["Si", 0.5309, 0.4673, 0.6559], ["O", 0.2159, 0.8226, 0.2813], ["O", 0.3499, 0.8877, 0.63], ["O", 0.0935, 0.1493, 0.637], ["N", 0.0359, 0.5081, 0.7286], ["N", 0.7441, 0.024, 0.6644], ["N", 0.2084, 0.9475, 0.8313], ["O", 0.3087, 0.0773, 0.3092], ["Si", 0.9966, 0.9542, 0.2995], ["N", 0.423, 0.57, 0.8301], ["O", 0.6366, 0.1215, 0.2882], ["Si", 0.7545, 0.4824, 0.3888], ["Si", 0.9458, 0.4456, 0.3252], ["O", 0.8483, 0.9244, 0.3195], ["N", 0.9303, 0.9396, 0.4237], ["N", 0.7715, 0.3742, 0.6844], ["Si", 0.5356, 0.7791, 0.3863], ["N", 0.0758, 0.2254, 0.3972], ["Si", 0.7894, 0.619, 0.8467], ["O", 0.0066, 0.8935, 0.6604], ["Si", 0.9257, 0.3945, 0.6912], ["Si", 0.0411, 0.8447, 0.4844], ["Si", 0.9901, 0.4189, 0.2172], ["Si", 0.0596, 0.6696, 0.7436], ["Si", 0.2739, 0.5157, 0.8623], ["O", 0.1173, 0.7344, 0.6342], ["O", 0.1528, 0.3508, 0.7499], ["O", 0.086, 0.5849, 0.3192], ["O", 0.842, 0.6519, 0.3947], ["N", 0.8218, 0.1313, 0.4318], ["Si", 0.6326, 0.2355, 0.6577], ["Si", 0.4239, 0.9433, 0.4085], ["N", 0.4459, 0.3492, 0.8322], ["Si", 0.3303, 0.5291, 0.6034], ["Si", 0.2598, 0.9724, 0.5514], ["O", 0.0743, 0.8137, 0.4309], ["Si", 0.5637, 0.5549, 0.5521], ["O", 0.6489, 0.1705, 0.4885], ["O", 0.5437, 0.8544, 0.9096], ["O", 0.6299, 0.7732, 0.2615], ["Si", 0.4329, 0.6594, 0.7006], ["N", 0.6493, 0.5451, 0.7003], ["N", 0.5436, 0.6896, 0.7454], ["O", 0.5702, 0.5009, 0.4978], ["N", 0.5808, 0.0801, 0.3915], ["N", 0.7894, 0.9404, 0.5063], ["Si", 0.2296, 0.8659, 0.6689], ["O", 0.0419, 0.1426, 0.4935], ["Si", 0.0803, 0.7887, 0.8443], ["Si", 0.2213, 0.9172, 0.3254], ["N", 0.938, 0.9538, 0.5735], ["O", 0.8145, 0.4639, 0.3377], ["N", 0.9533, 0.2944, 0.6553], ["Si", 0.7972, 0.9853, 0.7238], ["Si", 0.9595, 0.8482, 0.7157], ["Si", 0.2882, 0.26, 0.8586], ["Si", 0.7845, 0.9019, 0.2635], ["O", 0.4239, 0.0786, 0.5502], ["Si", 0.6648, 0.4103, 0.7207], ["N", 0.2127, 0.1275, 0.4184], ["Si", 0.8106, 0.156, 0.6251], ["N", 0.9089, 0.3487, 0.2718], ["N", 0.3867, 0.0043, 0.4579], ["N", 0.4965, 0.6326, 0.3536], ["Si", 0.4335, 0.691, 0.7894], ["N", 0.3365, 0.3299, 0.3396], ["Si", 0.0552, 0.2612, 0.6179], ["O", 0.6518, 0.5678, 0.8818], ["O", 0.6823, 0.7074, 0.5607], ["Si", 0.3471, 0.0361, 0.8698], ["N", 0.4977, 0.1395, 0.8465], ["Si", 0.8244, 0.8217, 0.5375], ["Si", 0.4151, 0.1334, 0.706], ["Si", 0.5429, 0.5222, 0.8353], ["O", 0.193, 0.3856, 0.5995], ["O", 0.4181, 0.546, 0.5554], ["Si", 0.2426, 0.7548, 0.5994], ["O", 0.2011, 0.7937, 0.7208], ["Si", 0.2957, 0.0866, 0.4577], ["N", 0.3078, 0.6191, 0.742], ["O", 0.3041, 0.9046, 0.37], ["O", 0.1129, 0.1166, 0.2955], ["O", 0.2912, 0.1432, 0.8933], ["N", 0.1675, 0.167, 0.8119], ["Si", 0.2409, 0.2737, 0.3907], ["N", 0.9332, 0.106, 0.7492], ["O", 0.6958, 0.1978, 0.6111], ["N", 0.8176, 0.1343, 0.3366], ["Si", 0.5009, 0.3961, 0.4534], ["N", 0.423, 0.5412, 0.6555], ["N", 0.5883, 0.4492, 0.398], ["H", 0.1607, 0.624, 0.1953], ["H", 0.9597, 0.8901, 0.212], ["H", 0.3535, 0.2227, 0.2201], ["H", 0.7992, 0.0614, 0.2054], ["H", 0.1001, 0.6964, 0.9225], ["H", 0.8742, 0.3809, 0.8995], ["H", 0.6134, 0.9359, 0.8948], ["H", 0.9121, 0.86, 0.8466]]}, "structure_after_r2scan": {"lattice_angstrom": [[11.424, 0.0, 0.0], [-5.712, 9.894, 0.0], [0.0, 0.0, 27.662]], "sites_fractional": [["W", 0.1352, 0.5962, 0.0639], ["Se", 0.8026, 0.2631, 0.0029], ["Se", 0.8012, 0.2626, 0.1238], ["W", 0.3026, 0.9313, 0.0631], ["Se", 0.9682, 0.5955, 0.003], ["Se", 0.9664, 0.5968, 0.1229], ["W", 0.1366, 0.0975, 0.0628], ["Se", 0.8027, 0.7652, 0.0023], ["Se", 0.8025, 0.7629, 0.1234], ["W", 0.3038, 0.432, 0.0626], ["Se", 0.9695, 0.0983, 0.003], ["Se", 0.9714, 0.0981, 0.1237], ["W", 0.4709, 0.7638, 0.0633], ["Se", 0.1357, 0.4313, 0.0026], ["Se", 0.1373, 0.4307, 0.124], ["W", 0.4703, 0.264, 0.0629], ["Se", 0.1365, 0.9312, 0.0021], ["Se", 0.1358, 0.9307, 0.1233], ["W", 0.6359, 0.5971, 0.0627], ["Se", 0.3037, 0.2653, 0.0025], ["Se", 0.3036, 0.2644, 0.1228], ["W", 0.8039, 0.9311, 0.0639], ["Se", 0.4701, 0.5981, 0.0019], ["Se", 0.4701, 0.597, 0.1236], ["W", 0.6349, 0.0964, 0.0633], ["Se", 0.3027, 0.7636, 0.0037], ["Se", 0.3046, 0.7656, 0.1233], ["W", 0.8013, 0.4289, 0.0634], ["Se", 0.4696, 0.0968, 0.0024], ["Se", 0.4688, 0.0973, 0.1238], ["W", 0.9693, 0.765, 0.0624], ["Se", 0.6362, 0.4303, 0.0022], ["Se", 0.635, 0.4304, 0.1236], ["W", 0.9701, 0.2654, 0.0638], ["Se", 0.6386, 0.9318, 0.0042], ["Se", 0.6359, 0.9303, 0.1243], ["Si", 0.0159, 0.5521, 0.8519], ["O", 0.2343, 0.8269, 0.5465], ["N", 0.6392, 0.3437, 0.7707], ["Si", 0.9328, 0.2319, 0.3816], ["O", 0.3065, 0.6435, 0.9006], ["N", 0.9257, 0.8993, 0.2445], ["Si", 0.0762, 0.2117, 0.7722], ["N", 0.1071, 0.6051, 0.2266], ["N", 0.903, 0.7573, 0.5086], ["N", 0.1832, 0.0022, 0.5014], ["Si", 0.2077, 0.6862, 0.2769], ["N", 0.3518, 0.688, 0.2748], ["O", 0.569, 0.4756, 0.5976], ["Si", 0.7947, 0.9708, 0.4441], ["Si", 0.8076, 0.1912, 0.2773], ["O", 0.3747, 0.4217, 0.4239], ["Si", 0.0615, 0.1128, 0.4372], ["N", 0.1419, 0.5049, 0.8243], ["Si", 0.1613, 0.5034, 0.7632], ["O", 0.8493, 0.5259, 0.8511], ["O", 0.2755, 0.0306, 0.6792], ["Si", 0.9672, 0.8275, 0.392], ["N", 0.6868, 0.6175, 0.7978], ["N", 0.5392, 0.0973, 0.6897], ["N", 0.0607, 0.896, 0.3394], ["Si", 0.3949, 0.8071, 0.8814], ["N", 0.4441, 0.251, 0.4758], ["O", 0.7559, 0.3682, 0.4219], ["O", 0.9685, 0.4199, 0.8894], ["O", 0.9772, 0.3893, 0.372], ["Si", 0.5872, 0.9742, 0.6919], ["Si", 0.2818, 0.2156, 0.295], ["Si", 0.9278, 0.0788, 0.5358], ["N", 0.1032, 0.7012, 0.8859], ["O", 0.4818, 0.8168, 0.6756], ["O", 0.0813, 0.9619, 0.7496], ["Si", 0.646, 0.0614, 0.3382], ["N", 0.8151, 0.0728, 0.2413], ["N", 0.9227, 0.1896, 0.5762], ["O", 0.2464, 0.3719, 0.8836], ["O", 0.352, 0.9217, 0.9002], ["N", 0.0575, 0.6766, 0.8018], ["N", 0.5178, 0.3038, 0.6718], ["Si", 0.6818, 0.6827, 0.7432], ["O", 0.9411, 0.7048, 0.7203], ["Si", 0.7105, 0.2045, 0.4319], ["Si", 0.4729, 0.4908, 0.3676], ["Si", 0.5008, 0.2552, 0.8026], ["Si", 0.5026, 0.7497, 0.2961], ["O", 0.6666, 0.8416, 0.4208], ["N", 0.4266, 0.8129, 0.8219], ["O", 0.3517, 0.2969, 0.2462], ["N", 0.3655, 0.1532, 0.7608], ["Si", 0.5007, 0.1433, 0.4971], ["Si", 0.0577, 0.0083, 0.6163], ["N", 0.8085, 0.8441, 0.7251], ["O", 0.1941, 0.0142, 0.5954], ["O", 0.2771, 0.6442, 0.5986], ["O", 0.6519, 0.9691, 0.7445], ["Si", 0.205, 0.054, 0.7857], ["N", 0.5673, 0.8901, 0.3348], ["N", 0.9255, 0.7884, 0.8534], ["O", 0.4313, 0.8161, 0.4171], ["Si", 0.5318, 0.4758, 0.6553], ["O", 0.223, 0.8386, 0.2812], ["O", 0.3506, 0.8953, 0.6294], ["O", 0.0953, 0.1581, 0.6363], ["N", 0.0365, 0.5163, 0.728], ["N", 0.7452, 0.0334, 0.6638], ["N", 0.2094, 0.9548, 0.8304], ["O", 0.3113, 0.0929, 0.3069], ["Si", 0.0009, 0.9699, 0.2992], ["N", 0.4224, 0.5765, 0.8302], ["O", 0.6426, 0.1352, 0.2872], ["Si", 0.7604, 0.4964, 0.3885], ["Si", 0.9525, 0.4604, 0.3248], ["O", 0.8518, 0.9382, 0.3189], ["N", 0.9343, 0.9533, 0.4222], ["N", 0.7719, 0.3817, 0.6836], ["Si", 0.5391, 0.7927, 0.3851], ["N", 0.0815, 0.2397, 0.3972], ["Si", 0.79, 0.6276, 0.8469], ["O", 0.0098, 0.902, 0.66], ["Si", 0.9262, 0.4023, 0.6905], ["Si", 0.0462, 0.8549, 0.4841], ["Si", 0.9825, 0.4448, 0.2153], ["Si", 0.0587, 0.6771, 0.7431], ["Si", 0.2704, 0.5199, 0.8621], ["O", 0.117, 0.7433, 0.6324], ["O", 0.1563, 0.3607, 0.7492], ["O", 0.0923, 0.6002, 0.3193], ["O", 0.8474, 0.6662, 0.3936], ["N", 0.8271, 0.1441, 0.4312], ["Si", 0.6337, 0.2428, 0.6568], ["Si", 0.4286, 0.9572, 0.4079], ["N", 0.4452, 0.3564, 0.832], ["Si", 0.3314, 0.538, 0.6026], ["Si", 0.2644, 0.9843, 0.5509], ["O", 0.0786, 0.8273, 0.43], ["Si", 0.5666, 0.5661, 0.5518], ["O", 0.6543, 0.1828, 0.4882], ["O", 0.5365, 0.8531, 0.9113], ["O", 0.6352, 0.7885, 0.2606], ["Si", 0.4337, 0.6678, 0.7], ["N", 0.6494, 0.5532, 0.6999], ["N", 0.544, 0.6966, 0.7448], ["O", 0.5743, 0.5138, 0.4973], ["N", 0.587, 0.0929, 0.3912], ["N", 0.7938, 0.9507, 0.5052], ["Si", 0.2289, 0.8736, 0.6677], ["O", 0.0464, 0.1544, 0.4931], ["Si", 0.0801, 0.7967, 0.8439], ["Si", 0.227, 0.9343, 0.3245], ["N", 0.9408, 0.9636, 0.5727], ["O", 0.8203, 0.4772, 0.3375], ["N", 0.955, 0.3035, 0.6543], ["Si", 0.7978, 0.9941, 0.7235], ["Si", 0.9599, 0.8563, 0.7151], ["Si", 0.2861, 0.2658, 0.8583], ["Si", 0.7896, 0.917, 0.2625], ["O", 0.4285, 0.0909, 0.5498], ["Si", 0.6643, 0.4171, 0.7197], ["N", 0.218, 0.1407, 0.4182], ["Si", 0.8125, 0.165, 0.6242], ["N", 0.9152, 0.3648, 0.271], ["N", 0.393, 0.0177, 0.4576], ["N", 0.5007, 0.6465, 0.3526], ["Si", 0.4341, 0.6966, 0.7886], ["N", 0.3417, 0.3428, 0.3397], ["Si", 0.0571, 0.2701, 0.6172], ["O", 0.6519, 0.5738, 0.8822], ["O", 0.6865, 0.7178, 0.5605], ["Si", 0.3437, 0.0417, 0.87], ["N", 0.495, 0.1503, 0.8463], ["Si", 0.828, 0.8315, 0.5364], ["Si", 0.4155, 0.1404, 0.7049], ["Si", 0.5447, 0.5303, 0.8359], ["O", 0.1956, 0.393, 0.5982], ["O", 0.421, 0.5578, 0.5548], ["Si", 0.2436, 0.7637, 0.5982], ["O", 0.1997, 0.8006, 0.7195], ["Si", 0.3003, 0.0983, 0.4574], ["N", 0.3088, 0.6288, 0.742], ["O", 0.3099, 0.9234, 0.3695], ["O", 0.1154, 0.1331, 0.2955], ["O", 0.2914, 0.1498, 0.8929], ["N", 0.1676, 0.1746, 0.811], ["Si", 0.2462, 0.2868, 0.3907], ["N", 0.9326, 0.1174, 0.7487], ["O", 0.6975, 0.2067, 0.61], ["N", 0.823, 0.1505, 0.336], ["Si", 0.5064, 0.4083, 0.453], ["N", 0.4234, 0.5493, 0.6548], ["N", 0.5939, 0.4632, 0.3976], ["H", 0.1508, 0.6537, 0.1952], ["H", 0.9661, 0.9049, 0.2116], ["H", 0.3354, 0.2524, 0.2153], ["H", 0.8472, 0.0927, 0.2065], ["H", 0.1042, 0.7061, 0.9222], ["H", 0.879, 0.3898, 0.9015], ["H", 0.607, 0.9404, 0.9007], ["H", 0.9134, 0.87, 0.8512]]}, "definitions": "The barrier for holes is the channel's valence edge less the insulator's, and that for electrons is the insulator's conduction edge less the channel's. By our own rule, the glass's valence edge passes over one filled level for every 20 anions, which in oxides usually puts it 0.2 to 0.7 eV under the highest, and with nitrogen can put it further. Its conduction edge passes over up to as many empty levels that are spread over fewer than ten atoms.", "run_times": ["r²SCAN and HSE06 on the channel in our DFT code, 2 runs (3 to 12 atoms): 24 to 45 s each on 16 vCPUs (AMD EPYC, Intel Xeon).", "melt, quench and vibrations of the glass with PET-MAD, 6 runs (125 atoms): 1,807 to 3,124 s each on 4 vCPUs (AMD EPYC).", "r²SCAN relaxation of the glass in our DFT code, 5 runs (125 atoms): 89 to 434 s each on 16 vCPUs (AMD EPYC).", "levels of the glass in our DFT code, once with HSE06 and twice with dielectric-dependent PBE0, 5 runs (125 atoms): 281 to 481 s each on 16 vCPUs (AMD EPYC, Intel Xeon).", "r²SCAN relaxation of the glass in our DFT code, with no result: 279 s on 16 vCPUs (AMD EPYC).", "melt and quench of the film with PET-MAD, 16 runs (162 atoms): 1,185 to 2,936 s each on 4 vCPUs (AMD EPYC, Intel Xeon).", "relaxation of the sheet on the film with PET-MAD and D3, 16 runs (198 atoms): 242 to 964 s each on 4 vCPUs (AMD EPYC, Intel Xeon).", "r²SCAN+rVV10 relaxation of the stack in our DFT code, 16 runs (198 atoms): 96 to 207 s each on 16 vCPUs (AMD EPYC, Intel Xeon)."]}